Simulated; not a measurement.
{"formula": "ScMgAuIn", "space_group": "F-43m", "property": "orbital make-up of the electronic states", "method": {"name": "r²SCAN, with Löwdin's projections of the states", "program": "our DFT code", "known_error": "In our tests on 61 crystals, our DFT code and VASP agreed within 0.05 eV on a centre and 1 point on a share nine times in ten, but another choice of orbitals often changes a share by 10 to 60% of itself, and typically moves a centre by 0.1 eV, or by 0.3 for an early metal's d and 0.7 for a metal's p."}, "notes": ["Our DFT code projects the states on free atoms' orbitals, made orthogonal by Löwdin's method, and our own script averages over energy, so counts and shares are approximate.", "A shell's centre is the mean energy of the middle 80% of its filled states, over all its element's atoms, and its marks are the means around their 10% and 90% points. Its count includes its share of the bonds, so a formally empty shell has one too.", "Energies are from the Fermi level, and states are counted down to −12 eV, or −17 for Sc 3d, In 5s and In 5p. A shell may have gaps between its marks, so its centre is a mean and needn't be a level. Weight in a distant band can pull a mark far out, and the centre too.", "Densities of states are of both spins, and are converged to about 5%, except beside narrow peaks and in dips. Those at the Fermi level are averaged over about 0.1 eV, so beside a steep edge they take in its tail.", "The rest of the states lies in shells that aren't named, such as most elements' outer s, or in no orbital, as between the atoms. Most metals' empty p shells aren't projected on, so their neighbours' counts and shares take in part of that weight.", "The d shell of Sc is wide enough to take in part of the neighbours' states, so its weight in the filled states and at the Fermi level can be too high.", "These states are calculated without spin–orbit coupling, which would split Au 5d and In 5p."], "values": {"filled_shells": {"Sc 3d": {"electrons_per_atom": 2.0, "centre_eV": -2.15, "lower_mark_eV": -5.6, "upper_mark_eV": -0.4}, "Au 5d": {"electrons_per_atom": 9.7, "centre_eV": -5.08, "lower_mark_eV": -5.6, "upper_mark_eV": -4.2}, "In 5s": {"electrons_per_atom": 1.4, "centre_eV": -6.18, "lower_mark_eV": -8.1, "upper_mark_eV": -2.6}, "In 5p": {"electrons_per_atom": 3.0, "centre_eV": -2.79, "lower_mark_eV": -5.9, "upper_mark_eV": -0.7}}, "states_at_the_fermi_level_per_eV_per_atom": 0.31, "mean_states_per_eV_per_atom_in_ranges_from_the_fermi_level": {"−1.5 to 0 eV": 0.42, "−0.3 to 0 eV": 0.28, "0 to 0.3 eV": 0.45, "0 to 1.5 eV": 0.75}, "shares_at_the_fermi_level_percent": {"Sc 3d": 44, "In 5p": 27, "Au 5d": 6, "In 5s": 2, "the rest": 21}, "states_at_the_fermi_level_per_eV_per_atom_of_its_element": {"Sc 3d": 0.55, "Au 5d": 0.079, "In 5s": 0.027, "In 5p": 0.34}}, "structure": {"cell": {"a": 6.83}, "sites": [["Sc", "4a", 0, 0, 0], ["Mg", "4b", 0.5, 0.5, 0.5], ["Au", "4c", 0.25, 0.25, 0.25], ["In", "4d", 0.75, 0.75, 0.75]], "relaxed_in": "r²SCAN", "starting_structure": "a calculated one from the Alexandria database"}, "ground_state": {"method": "r²SCAN", "program": "our DFT code", "energy_above_hull_meV_per_atom": 46, "magnetic_order": "none"}, "notes_on_the_results": {"notes": ["Within 1.5 eV of the Fermi level the density of states, per eV and atom and averaged over about 0.1 eV, is highest (2.57) at +1.35 eV. It stays above half of that from +1.23 to +1.48 eV. Within 1.5 eV of the Fermi level it is lowest (0.20) at +0.50 eV."]}, "run_times": {"this_property": ["Our DFT code, r²SCAN single point with density of states (4 atoms, 9×9×9 k-mesh, 17×17×17 k-mesh for the density of states): 20 s on 4 vCPUs (AMD EPYC)."]}}